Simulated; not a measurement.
{"formula": "Ca2BiNbO6", "space_group": "Cmc2_1", "property": "large polarons", "method": {"name": "r²SCAN, by Fröhlich's model and Feynman's solution of it, from the band masses, the Born charges and the vibrations at Γ", "program": "dft", "known_error": "In our tests on six simple semiconductors and halides, the electrons' coupling lay within 20% of the value that follows from measurements in five (listed by Devreese, arXiv:cond-mat/0004497) and was half of it in CuCl (whose measured phonon we took from memory), and holes, edges of d or f bands and compounds of Pb, Bi or Po weren't tested."}, "notes": ["Spin–orbit coupling is left out. Where an edge is made of the levels of Bi, other than s levels, it can change that carrier's mass severalfold, and the other values change with the mass.", "Masses are in electron masses, at the polar phonons' energy from each band edge, and α is the Fröhlich coupling. The model leaves out short-range forces, which can trap a carrier whatever its α.", "Here k is in the reciprocal vectors of the cell that is given.", "The remaining notes are on the crystal's structure and ground state.", "With spin–orbit coupling a gap in r²SCAN is usually too narrow, so it needn't be nearer the real one than the gap without."], "values": {"electron_frohlich_coupling": 3.34, "electron_polaron_binding_meV": 191, "electron_polaron_mass_m_e": 2.6, "hole_frohlich_coupling": 7.25, "hole_polaron_binding_meV": null, "hole_polaron_mass_m_e": null, "mean_longitudinal_polar_phonon_meV": 55}, "structure": {"cell": {"a": 8.998, "b": 12.129, "c": 5.645}, "sites": [["Ca", "8b", 0.197, 0.1044, 0], ["Bi", "4a", 0, 0.4127, 0.0168], ["Nb", "4a", 0, 0.186, 0.4606], ["O", "4a", 0, 0.0499, 0.3107], ["O", "4a", 0, 0.1849, 0.7907], ["O", "8b", 0.1518, 0.4943, 0.7553], ["O", "8b", 0.1643, 0.2528, 0.3299]], "relaxed_in": "r²SCAN", "starting_structure": "a calculated one from the Open Quantum Materials Database"}, "ground_state": {"method": "r²SCAN", "program": "dft", "energy_above_hull_meV_per_atom": 40, "magnetic_order": "none"}, "notes_on_the_results": {"notes": ["ε∞ is 3.80 and ε₀ is 12.3, and 1/ε∞ − 1/ε₀, as a mean over directions, is 0.181. The longitudinal polar modes that screen most lie between 24 and 98 meV. One mean stands for them only roughly.", "Electrons, at a point near k = (0.57, 0.1, 0): the conductivity mass is 0.95, and α uses ⟨√m⟩² = 1.3. Summed over the polar modes, α is 3.34, and with a mean phonon of 54 meV the length √(ħ/2mω) is 7.5 Å. The polaron is bound by 191 meV, and its mass is 2.6. With the band's anisotropy, the coupling adds to the polaron's mass, to first order, as α = 4.44 would in a round band. By direction and band, the masses run from about 0.51 to 10 or more, so one mass stands for them only roughly.", "Holes, at the zone-boundary point k = (0, 1, 0): the conductivity mass is 4.7, and α uses ⟨√m⟩² = 6.0. Summed over the polar modes, α is 7.25, and with a mean phonon of 55 meV the length √(ħ/2mω) is 3.4 Å. The polaron is bound by 467 meV, and its mass is 140. With the band's anisotropy, the coupling adds to the polaron's mass, to first order, as α = 10.07 would in a round band. By direction and band, the masses run from about 1.9 to 23 or more, so one mass stands for them only roughly. The polaron's binding and mass count as no value, since so strongly coupled a carrier may well trap itself and hop, which a large polaron's model doesn't describe. Many carriers would lie further from the edge than the band was followed, so the conductivity mass and the polaron's mass are rough.", "Each band within 0.12 eV of an edge is calculated out to 0.4 Å⁻¹ from it, and interpolated smoothly between the calculated directions. The conductivity mass is from the carriers' mean squared speed in those bands, by Boltzmann's weights. Their kT is set to two fifths of the phonons' energy, so that a parabolic band's current would be carried at that energy.", "For the coupling and the range of masses, a band is taken as a parabola in each direction, which understates α and the polaron's mass where it flattens further out. Where it doesn't reach the phonons' energy, the parabola is fitted where it comes nearest to that, and is rough. In the coupling, a split-off band counts by its Boltzmann factor at 300 K, or is left out if it's over 0.04 eV away and flat in some direction. A polaron's mass is the conductivity mass times the factor that Feynman's whole solution gives for the ellipsoid that best fits its band.", "The remaining notes are on the crystal's structure and ground state.", "Without spin–orbit coupling, a wide gap in r²SCAN of an oxide of Bi is typically within about 10% of the measured edge of absorption."]}, "run_times": {"this_property": ["r²SCAN DFPT Γ-point phonons, permittivity and Born charges with their ground state (20 atoms, 36 k-points, further k-points of its own for the field's response): 47 s on 16 vCPUs (AMD EPYC).", "r²SCAN single point with band energies, 2 runs (20 atoms, 36 k-points): 20 s (bands at 56 k-points) and 25 s (bands at 197 k-points) on 16 vCPUs (Intel Xeon).", "r²SCAN single point with band energies (20 atoms, 36 k-points, bands at 1 k-point): 13 s on 4 vCPUs (AMD EPYC).", "Together these used 25 vCPU-minutes."]}}